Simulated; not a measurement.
{"film": "amorphous In–Zn oxide (In:Zn = 1:2)", "defect": "one added F", "series": "Added F atoms in amorphous In–Zn oxide (In:Zn = 1:2), from site to site", "method": "Plane-wave PAW DFT in our DFT code, at the one k-point (¼, ¼, ¼) and at the film's own fixed lattice. r²SCAN found the structures, with the middle of a smooth cutoff at 330 eV in the searches and then at 540 eV. HSE06, DD-PBE0 and HISS are single points at those structures, at 510 eV. DD-PBE0 has 1/ε∞ = 0.249 of exact exchange, by the film's calculated ε∞, and HISS is a double range-separated hybrid. An even number of electrons was relaxed without spin, and then tested for a lower magnetic state in r²SCAN, but not in the hybrids. \"HSE06, relaxed\" is no single point, but has each structure converged again in HSE06. At each charge DFT relaxed starting structures about the site. Where a first round of those gave a form of the wanted sort, with an even number of electrons, a learned potential proposed more. The lowest form of that sort was taken, which needn't be the lowest in the cell. Where hops were searched, it then settled, step by step, into any lower minimum that it reaches with its charge kept, either over less than 0.2 eV or, if that minimum is no hop away, by a way no higher than its lowest hop. The film wasn't annealed about it. Only the ion F⁻ was searched, between the film's atoms or in the place of an O that it pushes out. The first starts lay within about 3.5 Å of the chosen O, and were followed wherever they relaxed to. A formation energy has the Fermi level at the same method's conduction edge, counts F from ½F₂ at rest, and has Kumagai and Oba's correction for a charge's images. The edges are from a 2×2×2 mesh through Γ. Electrons that spread over more than a quarter of the atoms are the band's, and give no value. Atoms' charges and spins, lengths and harmonic wavenumbers are r²SCAN's, the last with all but the defect's own atoms held. A free energy adds the ideal gases, those atoms' modes and an O₂'s spin states, less the chosen O's three modes for each O of the film that those atoms include or replace, and no other change in the film's vibrations or edges. To see whether the glass itself had relaxed, each of r²SCAN's forms was undone and relaxed, which can miss a gain. A form one hop away wasn't, and may include one. It's the end of a hop that was recorded, and others may end lower. In, Ga and Zn count as bonded to O, F or N within 2.65, 2.35 and 2.5 Å, and to Cl within 0.35 more. Two anions are bonded within 2.1 Å, or 2.3 with Cl. A metal's count of O leaves out an added O₂. Its bond to O is broken or made if it passes that length by 0.15 Å on both sides. Coordinates are in Å from the middle of the defect's anions, or from the O that has most of a lone hole, as are a form's distances to the chosen site and to other forms. The film's change leaves out any atom that is added or taken out, with its bonds.", "film's_making": "The film is modelled by 7 cubic, periodic and stoichiometric cells of 156 atoms, with no surface and no hydrogen of their own. A learned potential cooled each from a melt, at 10 K/ps from 1,900 to 700 K, at no pressure. 1 more of this film's cells was dropped for beginning to crystallise. r²SCAN relaxed the cells to zero pressure, though a cube keeps a shear stress of about 1 GPa, and aged them: it put a vacancy (neutral, and +2) or a proton at each O, or a hydride beside each metal atom, relaxed, undid that and relaxed again, and kept any form that was over 0.04 eV lower with no O–O or metal–metal bond. A wider search can still find lower ones. A sputtered or ALD film isn't made so, and its structure may differ.", "known_errors": "At 30 sites of ten such defects in three compositions, r²SCAN's search was repeated with up to twice the starts and other random shakes. Of their 55 forms, 51 kept their energy within 0.05 eV. The other four differed by 0.3 to 0.5 eV (20 to 35% of r²SCAN's mean gap), two each way, so a search can miss a lower form. In cells four times as large, relaxed again in r²SCAN at the lower cutoff and with no new search, 55 formation energies moved by 0.13 eV, and 39 levels by 0.12 (root mean squares; both about 9% of that gap). Those of charged added O, of two holes and of two trapped electrons moved by up to 0.5. At the same structures, 16 r²SCAN levels differed in VASP by 0.04 eV, and 47 formation energies by 0.08 (root mean squares; 3 and 6% of that gap).", "lab_check": "No energy or level of this defect in an amorphous film was compared with a measurement, so those and their trends with composition are unchecked. In crystals, the enthalpies of making ZnF₂ and GaF₃ from their metals' oxides and F₂, with O₂ given off, were compared with measured ones, at 298 K and with r²SCAN's harmonic modes. HSE06's were 2.5% off (0.05 eV for each F; a root mean square), within our bar of 0.2 eV, r²SCAN's and DD-PBE0's 3%, and HISS's 6%. HSE06's gap of amorphous InGaZnO₄ is 21% under measured ones, and DD-PBE0's and HISS's are 8 to 9% over.", "cell": {"atoms": "In24 Zn48 O84", "side_Å": 12.48, "film's_density_g/cm³": 6.17}, "site": "cell 4, site 102, an O that was chosen at random, apart from its cell's others", "cell's_gap_eV": {"r²SCAN": 0.91, "HSE06": 2.02, "DD-PBE0": 2.7, "HISS": 2.91, "HSE06, relaxed": 2.09}, "calculated_static_permittivity_in_the_correction": 14.1, "charges": [{"charge": "−1", "starting_structures": "54", "it_is": "a fluoride ion", "its_anions": [{"atom": "F", "its_metals_(and_how_many_O_each_has)": "Zn at 1.98 Å (4 O), Zn at 2.10 Å (4 O), Zn at 2.24 Å (4 O)", "Bader_charge_e": -0.81}], "from_the_chosen_site_Å": 4.79, "film's_change": {"furthest_move": "O by 1.49 Å", "move_over_0.5_Å": "3 O and 4 Zn", "bonds_broken": "1 In–O and 4 Zn–O", "bonds_made": "2 In–O and 3 Zn–O"}, "atoms_within_3.5_Å_xyz": "F 0.00 0.00 0.00; Zn -1.27 -1.04 1.09; Zn -1.40 0.78 -1.35; Zn 2.22 0.07 0.27; Zn 0.94 -0.55 -2.32; O 1.95 -1.47 -0.87; O -1.20 0.45 2.38; O -2.70 0.65 0.11; O 2.02 1.93 -0.25; Zn 0.69 0.34 2.76; O 0.01 1.05 -2.74; O -1.00 2.71 -0.68; O -1.68 -1.21 -2.20; O 2.35 -0.43 2.14; In -1.94 2.24 1.30; O -0.03 -2.49 2.18; O -2.29 -2.51 0.41; In 0.87 2.81 -1.87", "its_own_atoms'_wavenumbers_cm⁻¹": [380, 293, 184], "formation_energy_eV": {"r²SCAN": -2.54, "HSE06": -2.55, "DD-PBE0": -2.85, "HISS": -3.34, "HSE06, relaxed": -2.55}, "of_which_the_images'_correction_in_r²SCAN_eV": 0.07, "to_add_for_a_free_energy_eV": {"against": "1 bar of F₂"}}], "notes": ["At charge −1, the film doesn't go back once the defect is undone, but in r²SCAN stays 0.07 eV over where it began."], "note_on_the_runs": "A run of rough relaxations has up to four, with the time of all and the steps of the longest.", "run_times": ["rough r²SCAN relaxations of a search, in our DFT code, 16 runs (156 to 157 atoms): 67 to 1,435 s each on 4 vCPUs (AMD EPYC, Intel Xeon).", "relaxations with a learned potential, and not DFT (157 atoms): 7 s on one shared H100.", "r²SCAN relaxation and single point, in our DFT code, 2 runs (156 to 157 atoms): 153 to 159 s each on 8 vCPUs (AMD EPYC, Intel Xeon).", "single points in HSE06, DD-PBE0, HISS, with the search for lower states, in our DFT code (157 atoms): 39 s on one H100.", "HSE06 relaxation and single point, in our DFT code (157 atoms): 26 s on one H100.", "r²SCAN force constants by finite differences, in our DFT code, 2 runs (156 to 157 atoms): 144 to 159 s each on 8 vCPUs (AMD EPYC, Intel Xeon).", "the molecule F₂ in each method, with its modes, in our DFT code (2 atoms): 186 s on 8 vCPUs (AMD EPYC).", "rough r²SCAN relaxations of a search, in our DFT code (156 atoms): 7 s on one H200.", "r²SCAN relaxation and single point, in our DFT code (156 atoms): 18 s on one H200.", "single points in HSE06, DD-PBE0, HISS, with the search for lower states, in our DFT code (156 atoms): 35 s on one H200.", "HSE06 relaxation and single point, in our DFT code (156 atoms): 27 s on one H200.", "single points in r²SCAN, HSE06, DD-PBE0, HISS, with the search for lower states, in our DFT code (156 atoms): 111 s on one H200.", "single points in HSE06, with the search for lower states, in our DFT code (156 atoms): 34 s on one H200."]}